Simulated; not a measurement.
{"formula": "InVO4", "space_group": "P2/c", "property": "band gap", "method": {"name": "HSE06, without phonons or spin–orbit coupling, but for the values that name the coupling", "program": "dft", "known_error": "In our tests on 25 oxides of early transition metals to which it gave 2 to 4 eV, HSE06 missed the measured gap, mostly an edge of absorption, by 0.4 eV on average, and was usually too wide."}, "notes": ["Coordinates of k are in the reciprocal axes of the conventional cell.", "The remaining notes are on the crystal's structure and ground state.", "A real form can lie above another if it is made at high pressure or temperature. DFT can also misrank two forms, as r²SCAN puts rutile above anatase, and hcp Co above bcc."], "values": {"band_gap_eV": 3.04, "gap_type": "direct", "valence_top_at": "zone-boundary point k = (0, 0.5, 0)", "conduction_bottom_at": "zone-boundary point k = (0, 0.5, 0)", "least_direct_gap_eV": 3.04, "band_gap_with_spin_orbit_eV": 3.04}, "structure": {"cell": {"a": 4.737, "b": 5.631, "c": 4.942, "beta": 92.14}, "sites": [["In", "2e", 0, 0.2005, 0.25], ["V", "2f", 0.5, 0.681, 0.25], ["O", "4g", 0.2515, 0.1235, 0.6111], ["O", "4g", 0.2897, 0.4033, 0.0441]], "relaxed_in": "r²SCAN", "starting_structure": "a calculated one from the Materials Project"}, "ground_state": {"method": "r²SCAN", "program": "dft", "energy_above_hull_meV_per_atom": 57, "band_gap_eV": 1.98, "magnetic_order": "none"}, "notes_on_the_results": {"notes": ["Spin–orbit coupling doesn't change the gap in r²SCAN on this structure, and so is taken not to change HSE06's.", "The remaining notes are on the crystal's structure and ground state.", "The crystal lies 57 meV per atom above another structure of this formula, a measured one (COD 2106117) in space group Cmcm."]}, "run_times": {"this_property": ["HSE06 single point with band energies (12 atoms, 72 k-points, bands at 2 k-points): 95 s on 16 vCPUs (Intel Xeon).", "r²SCAN+SOC single point with band energies (12 atoms, 72 k-points, with a search for the band edges): 1.7 min on 16 vCPUs (Intel Xeon).", "Together these used 52 vCPU-minutes.", "Of these, the runs added for a study of the band edges with spin–orbit coupling used 27 vCPU-minutes."]}}